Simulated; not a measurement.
{"formula": "PaNH2", "space_group": "Pmmn", "property": "Bader charges", "method": {"name": "r²SCAN, with Bader's analysis of the density", "program": "our DFT code", "known_error": "In our tests on over 100 crystals, our DFT code's and VASP's mean charges of an element differed by 0.01 e in the median, and by about 0.3 e at most, in perchlorates, where our DFT code's match a calculation with all the electrons."}, "notes": ["A Bader charge is not an oxidation state: in a salt it's usually smaller, and in an alloy it also counts how the atoms share the space.", "Our own script averages the atoms' charges, and gives any maximum of the density on a bond between two like atoms of a non-metal or metalloid to those atoms.", "The values leave out spin–orbit coupling.", "The remaining notes are on the crystal's structure and ground state.", "Few compounds of Pa have been made, so a missing competing phase is likelier than usual.", "The ground state's two gaps alone don't show whether spin–orbit coupling has inverted the bands."], "caution": "The crystal's structure or ground state is in some doubt; see the notes after the results.", "structure": {"origin_choice": 2, "cell": {"a": 3.71, "b": 4.204, "c": 5.25}, "sites": [["Pa", "2a", 0.25, 0.25, 0.2228], ["N", "2b", 0.25, 0.75, 0.0381], ["H", "4e", 0.25, 0.5152, 0.5953]], "relaxed_in": "r²SCAN", "starting_structure": "a calculated one from the Alexandria database"}, "values": {"mean_charges_e": {"Pa": 2.51, "N": -1.51, "H": -0.5}, "mean_basin_volumes_Å3": {"Pa": 16.3, "N": 12.2, "H": 6.2}}, "ground_state": {"method": "r²SCAN", "program": "our DFT code", "energy_above_hull_meV_per_atom": 0, "magnetic_order": "none"}, "notes_on_the_results": {"notes": ["The remaining notes are on the crystal's structure and ground state.", "In r²SCAN, a gap as narrow as this crystal's is often half the real one, or less."]}, "run_times": {"this_property": ["Our DFT code, r²SCAN single point with Bader charges (8 atoms, 420 k-points): 19 s on 4 vCPUs (Intel Xeon)."]}}